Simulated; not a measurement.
{"formula": "Sr2ZnMoO6", "space_group": "I4/m", "property": "point defect", "of": {"defect": "Nb on Mo's site"}, "method": {"name": "r²SCAN supercell at one k-point, searched from several starting structures in PBEsol, relaxed in VASP, given its energies by single points in our DFT code, corrected for its size, and set against HSE06's band edges", "program": "VASP 6.6.1 for the supercells' structures, with our DFT code for their energies, our DFT code for the band edges and the permittivity, and pydefect 0.10.1 for the correction", "known_error": "Twenty-four acceptors' levels were 0.26 eV from measured ones on average, and mostly too deep; formation energies were 0.5 eV off for Schottky and Frenkel pairs, nearly all in halides, and a like calculation of neutral oxygen vacancies was 0.8 eV off. All those tests but the oxygen vacancies' had VASP's energies for the supercells, and not our DFT code's. The cells weren't relaxed again in our DFT code, which would usually change the energies only slightly."}, "notes": ["Charges from +1 to −1 were calculated, in a supercell of 60 atoms whose images lie 9.7 Å apart. There, at one mean-value k-point, away from Γ, VASP relaxed ten defect structures with PBEsol, and then, with r²SCAN, the best at each charge that the defect held. A relaxation stops, often at its first step in the second functional, once it is predicted to gain under 4 meV more in the first or 8 meV in the second, and that gain is counted. One that runs out of steps may have up to 50 meV left. The size correction (after Kumagai and Oba) uses a static permittivity of 30 to 37 by axis.", "Where Nb has a partly filled d or f shell, its levels are less sure, since r²SCAN misplaces such a shell.", "This Nb has no valence electron left to give once the defect's charge is −1, so at +1 the further holes are on the host's atoms. Only the nearest neighbours are listed, so longer bonds may be left out. In such a compound of Mo, HSE06's gap may be too wide as well as too narrow, and the levels' depths err with it. The edges' error also passes into the formation energies of charged states, and of those with a shallow or localised carrier.", "The remaining notes are on the crystal's structure and ground state.", "The gap in r²SCAN is typically 20 to 30% too narrow, by our tests."], "caution": "Some of these results are doubtful; see the notes after them.", "values": {"host_band_gap_eV": 3.64, "stable_charges": [1, -1], "transition_levels": [{"charges": "+1/-1", "above_valence_band_eV": null, "below_conduction_band_eV": null}], "formation_energy_with_fermi_level_at_valence_band_top_eV": {"+1": null, "-1": 2.18}, "formation_energy_with_fermi_level_in_mid_gap_eV": 0.36, "growth_for_these_energies": {"favours_the_defect": "most", "chemical_potentials_from_elements_at_0_K_eV": {"Nb": -9.04, "Mo": -7.28}, "in_equilibrium_with": ["O₂ gas at 1000 K and 1 bar", "solid ZnO from the Materials Project", "solid Sr₃MoO₆ (structure by analogy)", "solid SrMoO₄ from the Materials Project", "solid Sr₃ZnNb₂O₉ from the Materials Project"]}}, "structure": {"cell": {"a": 5.562, "c": 8.019}, "sites": [["Sr", "4d", 0, 0.5, 0.25], ["Zn", "2a", 0, 0, 0], ["Mo", "2b", 0, 0, 0.5], ["O", "4e", 0, 0, 0.2607], ["O", "8h", 0.2189, 0.302, 0]], "relaxed_in": "r²SCAN", "starting_structure": "a measured one from the Crystallography Open Database"}, "ground_state": {"method": "r²SCAN", "program": "our DFT code", "energy_above_hull_meV_per_atom": 3, "magnetic_order": "none"}, "notes_on_the_results": {"notes": ["Aligned by the mean electrostatic potential, HSE06's valence-band top lies 0.89 eV below r²SCAN's, and its conduction-band bottom 0.24 eV above r²SCAN's, whose gap is 2.52 eV with the supercell's settings. Unless it is said below, a deep level stays put while those edges move, so its depth changes by that edge's shift.", "The formation energies and levels are from single points in our DFT code with r²SCAN, at the same k-point, on the structures that VASP relaxed: the perfect cell's and the defect's at charges of +1, 0 and −1, and also as the trapped hole distorts it. The elements' energies are our DFT code's too, as the chemical potentials are. The structures, the spins, the orbitals that decide which states count and the relaxation that follows a capture are VASP's. So are r²SCAN's own gap and band edges above.", "At a charge of −1, it has 6 O at 2.00 Å, where Mo had 6 O at 1.91 Å. At a charge of +1, it has 6 O at 1.88 to 2.20 Å, where Mo had 6 O at 1.91 Å, and lies 0.3 Å off the site, and one O atom has moved 1.2 Å off its site, and two O have formed a bond of 1.50 Å.", "These energies put the crystal 3 meV per atom above its competing phases of other formulas, which is within the functional's error, so it is taken as level with them, which narrows the chemical potentials' range or fixes them.", "The following capture's numbers are only for information, and aren't settled, since one of its two states is never stable. At a charge of 0 the defect can capture an electron from the conduction-band bottom, which frees 2.98 eV. The atoms then move, by 2.8 amu^½ Å in mass-weighted distance, and give 0.98 eV to phonons, so the emission peaks at 2.00 eV. Of that relaxation, 0.34 eV is the correction for the cell's size, mostly for the ions' polarisation beyond it. The motion and its forces are only those within the cell. By the forces that set off that motion, the phonons' mean energy is 50 meV, and so the Huang–Rhys factor is 20. That makes the band 0.52 eV wide at half its height in the cold, and 0.60 eV at 300 K. The two states' parabolas cross 1.0 eV up, which is the classical barrier to capture without light. Any error in HSE06's gap passes into these energies. This capture is at the level (0/−1), 0.67 eV above the valence-band top and 2.98 eV below the conduction-band bottom. That isn't among the levels above, since the state at a charge of 0 misses being stable by 0.21 eV where it comes nearest. In that state the hole traps itself. It is shared by two O, which close from 2.82 to 2.50 Å and hold 38% and 32% of its orbital.", "With the Fermi level at the valence-band top, the formation energy is 1.52 eV at a charge of 0. By these runs that charge is never stable.", "O₂ is taken as no richer than at 1000 K and 1 bar, and all else is at 0 K. With the Fermi level less than 1.46 eV below the conduction-band bottom its energy is below zero, so it would form until it had pushed the Fermi level back.", "With two or more holes, this defect may have a lower structure than the search found, since two O atoms can then bond, and not every pair was tried. So the values that this is likeliest to change aren't given, and the others are for the structures that were found."]}, "run_times": {"this_property": ["Our DFT code, r²SCAN single point, 6 runs: from 12 s (10 atoms, 4×4×4 k-mesh) to 68 s (60 atoms, 1 k-point, spin-polarised) on 4 vCPUs, summing to 3.1 min.", "Our DFT code, HSE06 single point with band energies (10 atoms, 4×4×4 k-mesh, bands at 4 k-points): 35 s on 16 vCPUs (AMD EPYC).", "Our DFT code, r²SCAN single point with band energies (10 atoms, 6×6×6 k-mesh, bands at 4 k-points): 8 s on 4 vCPUs (AMD EPYC).", "Our DFT code, r²SCAN DFPT Γ-point phonons, permittivity and Born charges with their ground state (10 atoms, 5×5×5 k-mesh, further k-points of its own for the field's response): 21 s on 16 vCPUs (AMD EPYC).", "pydefect, finite-size charge corrections, 14 runs: 2 to 4 s each on 4 vCPUs (AMD EPYC), summing to 35 s.", "Our DFT code, r²SCAN single point with band energies (10 atoms, 6×6×6 k-mesh, bands at 16 k-points): 20 s on 4 vCPUs (Intel Xeon).", "Its runs, timed or not, include those on the perfect crystal, and any on an element, but not those behind its hull of competing phases."]}}